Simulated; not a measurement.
{"formula": "TlSbO2", "space_group": "C2/c", "property": "Bader charges", "method": {"name": "r²SCAN+rVV10, with Bader's analysis of the density", "program": "our DFT code", "known_error": "In our tests on over 100 crystals, our DFT code's and VASP's mean charges of an element differed by 0.01 e in the median, and by about 0.3 e at most, in perchlorates, where our DFT code's match a calculation with all the electrons."}, "notes": ["A Bader charge is not an oxidation state: in a salt it's usually smaller, and in an alloy it also counts how the atoms share the space.", "Our own script averages the atoms' charges, and gives any maximum of the density on a bond between two like atoms of a non-metal or metalloid to those atoms.", "The values leave out spin–orbit coupling.", "The remaining notes are on the crystal's structure and ground state.", "The gap in r²SCAN+rVV10 is typically 20 to 30% too narrow, by our tests."], "structure": {"cell": {"a": 7.326, "b": 10.269, "c": 5.414, "beta": 128.6}, "sites": [["Tl", "4e", 0, 0.1462, 0.25], ["Sb", "4e", 0, 0.5888, 0.25], ["O", "8f", 0.2154, 0.4796, 0.2247]], "relaxed_in": "r²SCAN+rVV10", "starting_structure": "a calculated one from the Open Quantum Materials Database"}, "values": {"mean_charges_e": {"Tl": 0.7, "Sb": 1.85, "O": -1.27}, "mean_basin_volumes_Å3": {"Tl": 28.3, "Sb": 22.7, "O": 14.3}}, "ground_state": {"method": "r²SCAN+rVV10", "program": "our DFT code", "energy_above_hull_meV_per_atom": 10, "magnetic_order": "none"}, "notes_on_the_results": {"notes": ["The remaining notes are on the crystal's structure and ground state.", "The crystal lies 10 meV per atom above another structure of this formula, one from our own calculations in space group Pbcm."]}, "run_times": {"this_property": ["Our DFT code, r²SCAN+rVV10 single point with Bader charges (8 atoms, 245 k-points): 34 s on 4 vCPUs (Intel Xeon)."]}}